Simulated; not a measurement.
{"formula": "ZnMn2Te4", "space_group": "Fd-3m", "property": "surface energy and work function", "of": {"face": "(1 1 1)", "terminations": ["Mn, with Zn at 0.83 Å beneath it as cut", "Zn, with 3 Te at 0.87 Å beneath it as cut"]}, "method": {"name": "r²SCAN+rVV10 on a slab", "program": "dft", "known_error": "In our r²SCAN tests on four faces of Fe and Ni, work functions were 0.25 to 1.0 eV too low, and Fe's mean surface energy matched measurement; other magnets' are untested."}, "notes": ["The slab was started in the crystal's magnetic order, and no other was tried at the face.", "The surface stress is rough: in our test on one face of a metal, it went from 0.8 to 1.9 N/m with the mesh and the thickness.", "The moments are sizes, for each element's outermost atoms, however deep those lie. Each is within a sphere whose radius is about 0.4 of its atom's shortest bond, so a change in that bond at the face changes the value by that alone.", "The cut breaks 5.3 Mn–Te (2.79 Å) and 3.5 Zn–Te (2.62 Å) bonds per nm², for the two new faces together.", "The slab's two sides differ, so its energy and stress are their means, and any pair of numbers is in the order of the terminations.", "The slab is bare and stoichiometric. A learned potential (PET-OMat) chose its cut and starting positions, from which r²SCAN+rVV10 relaxed it, with its middle held. A reconstruction may have been missed, and no other thickness was tried.", "The values leave out spin–orbit coupling.", "The remaining notes are on the crystal's structure and ground state.", "r²SCAN+rVV10 can give a metal moments that are too large, or that the real one lacks, and can choose the wrong order."], "caution": "Some of these results are doubtful; see the notes after them.", "structure": {"origin_choice": 2, "cell": {"a": 11.463}, "sites": [["Zn", "8a", 0.125, 0.125, 0.125], ["Mn", "16d", 0.5, 0.5, 0.5], ["Te", "32e", 0.2571, 0.2571, 0.2571]], "relaxed_in": "r²SCAN+rVV10", "starting_structure": "a calculated one from the Materials Project", "slab": {"atoms": 28, "thickness_A": 13.2, "surface_cell": {"a": 8.11, "b": 8.11, "gamma": 120.0}}}, "values": {"mean_surface_energy_J_per_m2": 0.59, "work_function_eV": [3.48, 5.24], "mean_tensile_surface_stress_averaged_over_directions_N_per_m": -0.3, "outer_atoms_move_out_from_slab_middle_A": [{"Mn": -0.22}, {"Zn": -1.37}], "moment_within_spheres_of_topmost_atoms_μB": [{"Mn": 4.32}, {"Mn": 3.89}], "their_moment_within_spheres_in_the_crystal_μB": [{"Mn": 4.1}, {"Mn": 4.1}]}, "ground_state": {"method": "r²SCAN+rVV10", "program": "dft", "energy_above_hull_meV_per_atom": 38, "magnetic_order": "ferromagnetic"}, "notes_on_the_results": {"notes": ["Relaxing moves Zn atoms by up to 1.4 Å, so the values are of a face that has rearranged, and may no longer end as it was cut.", "Another cut of this face gives 0.57 J/m².", "The remaining notes are on the crystal's structure and ground state.", "The Mn ions lie on a symmetry axis and, by a rough count from the net moment, may have their d level partly filled, and no run started from a Jahn–Teller distortion that alternates from ion to ion. So r²SCAN+rVV10 could have missed a gap that needs such a distortion, or an order of the orbitals or charges."]}, "run_times": {"this_property": ["The learned potential PET-OMat, first guess at the structure, which DFT may not use (14 atoms): 13 s on 4 vCPUs (Intel Xeon).", "The learned potential PET-OMat, screening and relaxations of candidate slabs, 3 runs (at most 96 atoms): from 90 s (1 face) to 3.9 min (8 faces) on 16 vCPUs (AMD EPYC), summing to 7.6 min.", "r²SCAN+rVV10 relaxation in a fixed cell, 6 runs (spin-polarised, cell with vacuum): from 52 s (28 atoms, 25 k-points, 4 steps) to 3.9 min (56 atoms, 15 k-points, 5 steps) on 16 vCPUs (AMD EPYC), summing to 16 min.", "r²SCAN+rVV10 single point, 11 runs (spin-polarised): from 57 s (28 atoms, 49 k-points, cell with vacuum) to 5.2 min (56 atoms, 28 k-points, cell with vacuum) on 16 vCPUs (AMD EPYC), summing to 27 min.", "Together these used 13 vCPU-hours.", "These runs were for 6 cuts of its faces together."]}}